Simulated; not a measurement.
{"material": "amorphous SiO₂/largely crystalline HfO₂ with an oxide layer of 75% Lu and 25% Ti", "family": "dipole layers between amorphous silica and largely crystalline hafnia", "design": {"dopant": "Lu", "codopant": "Ti", "share": 25}, "added_cations_1e14_per_cm2": {"Lu": 5.44, "Ti": 1.81}, "method": "Learned potentials made this structure. NEP89 quenched the two films, and PET-MAD relaxed them, and then, with every mass set to 25 u, melted the middle of the stack at 5000 K, held it at 3200 K for 4.5 ps, cooled it to 1400 K in 9 ps and then to 100 K, and relaxed it. r²SCAN at 500 eV (PAW, Γ point, dipole correction) then relaxed it for up to 12 steps, towards 0.12 eV/Å. Atoms tagged 0 stayed where the potentials put them, and those tagged 2 moved as one body. The undoped stacks' and crystalline oxides' values were calculated beforehand in the DFT code, with the same PAW files. A threshold shift is the vacuum step of a blank, which is the same stack with a layer of HfO₂, less this stack's.", "check_against_measurements": "This method missed its check: for six elements, differences between mean shifts were 0.32 V off, where 0.25 was allowed and predicting no change gives 0.44. That supports a large change's direction, and not its size. The other quantities are unchecked. No measured shift was compared for Lu. Measured with Ti alone, in other stacks: about +0.25 V for 1 nm of its oxide (Maeng et al., Applied Physics Letters 96, 082905, 2010).", "limits": "There is no silicon channel, gate metal or fixed charge, and the layer was put at the interface by hand. The potentials have no explicit long-range electrostatics. PET-MAD's energies favour large dipoles more than r²SCAN's do, so it probably exaggerates differences between layers. The slab's free faces can set its gap. The melt's height is fixed by an assumed volume for each oxide, which the added thickness mostly repeats.", "note": "This is one small glass. Its step scatters from glass to glass by 0.6 to 1.2 V, depending on the layer, so only the mean of many is a prediction. A state's shares are as the DFT code divides it among the atoms, and another division would give other shares.", "zero_of_the_shifts": "The blank only adds HfO₂ to HfO₂, which should shift nothing, yet its vacuum step lies 0.26 ± 0.05 V from that of the stack with no layer, for an unknown cause. So the zero of these shifts is unsure by about that much, and those from the blank were mostly more negative than the measured ones. This layer's mean shift is negative from the blank and positive from the stack with no layer, so the calculation doesn't show which way it moves a threshold.", "threshold_shift_of_all_cells_V": {"mean": -0.221, "standard_error": 0.071, "cells": 128, "mean_from_the_stack_with_no_layer": 0.044}, "r2SCAN": {"vacuum_step_hafnia_less_silica_eV": -2.21, "slab_gap_eV": 2.976, "highest_filled_state_shares": {"O": 0.83, "Si": 0.04, "Hf": 0.0, "Lu": 0.12, "Ti": 0.0}, "lowest_empty_state_shares": {"O": 0.21, "Si": 0.0, "Hf": 0.05, "Lu": 0.01, "Ti": 0.73}, "threshold_shift_V": 0.827, "largest_force_left_eV_per_angstrom": 0.08, "dopants": {"Lu": {"effective_coordination_number": 5.46, "oxygen_bond_angstrom": 2.208, "share_of_its_oxygens_on_Si": 0.32, "share_of_its_oxygens_on_Hf": 0.71}, "Ti": {"effective_coordination_number": 4.07, "oxygen_bond_angstrom": 1.863, "share_of_its_oxygens_on_Si": 0.0, "share_of_its_oxygens_on_Hf": 0.75}}, "Si_O_Si_bridges": 44, "oxygens_on_one_Si": 8, "O_O_bonds": 0}, "structure_from_the_learned_potentials": {"cell_angstrom": [10.5, 10.5, 29.0], "elements": "O O O O O O O O Si O Si O O O Si O Si O O Si O Si O O Si Si Si O O O Si O O O Si O Si O O O Si O O O O O O O O Si Si Si Si O Si O O O O Si O O Si O Si O Si O O O Si Si Hf O O Hf Hf O O O O Hf O O O O O Hf O Hf O O O O Hf O O Hf O Hf O Hf O O O O O O Hf O O O O Hf Hf Hf O Hf O O Hf O O O Hf O Hf O O O Hf Hf O O Hf O Hf O O O Hf O Hf O Lu Lu O Lu O O O O O Lu O Ti Lu O O O Lu O Ti O O", "tags": "001010101101101100101000000111100101010101101000101000101111001110101011212122221212212111121121211212122211222212112122112122122122112111121211111111111111111111111", "positions_angstrom": [[5.346, 7.885, 5.473], [6.791, 5.822, 5.873], [6.9, 10.066, 10.428], [0.037, 2.566, 6.689], [6.047, 5.731, 12.396], [3.437, 4.273, 8.107], [8.721, 5.716, 11.984], [1.665, 0.792, 5.72], [3.666, 9.353, 12.492], [7.501, 1.952, 10.291], [1.586, 2.216, 6.483], [7.281, 4.895, 9.958], [1.451, 9.884, 9.832], [2.336, 8.826, 7.219], [7.856, 0.547, 9.537], [1.78, 3.571, 9.877], [7.77, 0.373, 6.321], [4.191, 5.452, 5.849], [7.376, 3.602, 12.354], [1.474, 7.513, 7.695], [5.414, 2.01, 12.073], [8.383, 5.905, 6.143], [7.542, 0.557, 7.917], [5.347, 9.317, 7.669], [9.937, 8.491, 5.932], [5.214, 8.133, 8.784], [2.143, 9.734, 5.858], [0.37, 4.078, 12.028], [5.225, 8.932, 12.247], [3.9, 8.699, 9.508], [0.268, 0.091, 10.704], [5.153, 6.782, 7.868], [8.458, 3.424, 8.008], [2.757, 2.729, 12.146], [2.932, 2.97, 8.922], [3.495, 0.286, 11.737], [5.375, 6.476, 6.271], [7.701, 8.189, 12.174], [8.534, 5.994, 7.768], [2.684, 8.316, 11.596], [9.028, 3.075, 6.51], [7.844, 1.131, 12.843], [9.868, 5.003, 9.764], [8.937, 9.77, 6.022], [0.609, 6.66, 11.619], [9.098, 7.178, 5.396], [3.725, 9.862, 5.417], [1.899, 6.135, 6.916], [9.402, 0.101, 9.796], [8.52, 4.809, 8.878], [6.487, 8.731, 11.256], [2.922, 4.879, 6.677], [5.168, 9.394, 6.04], [10.449, 7.977, 7.387], [8.145, 7.795, 13.7], [0.84, 8.941, 5.154], [6.228, 7.75, 9.978], [0.566, 1.636, 11.071], [7.555, 9.121, 14.514], [1.35, 3.016, 11.335], [6.382, 10.398, 5.607], [2.355, 1.893, 7.869], [2.396, 8.58, 10.027], [3.995, 2.196, 9.876], [7.038, 2.098, 11.864], [8.192, 1.866, 5.813], [3.942, 1.808, 11.469], [2.261, 3.598, 5.885], [1.736, 7.322, 9.258], [8.988, 4.465, 5.658], [10.191, 5.422, 11.329], [7.269, 5.066, 11.6], [3.971, 2.415, 23.421], [6.708, 0.796, 20.101], [2.682, 4.168, 23.791], [2.932, 6.091, 19.614], [1.306, 4.166, 22.321], [0.184, 9.417, 22.025], [7.963, 5.91, 21.831], [7.958, 9.412, 21.83], [1.625, 2.286, 18.146], [3.968, 9.415, 23.422], [10.18, 4.485, 16.329], [5.437, 5.916, 22.024], [5.122, 7.665, 23.842], [6.952, 4.163, 20.268], [2.71, 9.415, 21.839], [5.692, 4.369, 17.534], [9.704, 8.161, 13.862], [8.584, 5.955, 16.428], [4.01, 0.906, 16.773], [7.928, 7.664, 23.783], [4.018, 0.524, 19.495], [9.322, 7.779, 19.881], [1.305, 7.668, 22.323], [7.653, 7.687, 16.888], [2.677, 0.665, 23.793], [2.775, 9.41, 19.712], [1.739, 6.106, 17.975], [3.974, 5.915, 23.419], [6.522, 9.547, 18.193], [6.557, 4.166, 22.316], [1.476, 9.362, 18.199], [10.368, 7.668, 23.846], [5.124, 4.165, 23.844], [2.68, 7.668, 23.795], [9.22, 0.64, 19.902], [1.885, 4.188, 19.976], [9.216, 9.415, 23.414], [2.713, 5.919, 21.838], [0.186, 2.417, 22.025], [5.432, 9.417, 22.026], [4.652, 5.47, 18.9], [9.218, 2.416, 23.415], [5.59, 0.924, 18.103], [7.914, 9.632, 16.417], [5.12, 0.666, 23.846], [2.846, 2.238, 19.73], [7.926, 0.668, 23.779], [10.366, 0.666, 23.843], [0.189, 7.723, 18.345], [6.805, 0.791, 16.396], [7.929, 4.168, 23.792], [6.827, 7.564, 20.11], [6.549, 0.667, 22.314], [7.96, 2.424, 21.831], [8.044, 9.42, 19.717], [0.189, 5.918, 22.03], [10.371, 4.164, 23.845], [1.537, 0.689, 20.203], [1.303, 0.666, 22.321], [9.218, 5.914, 23.417], [9.536, 4.001, 19.987], [1.554, 7.639, 20.173], [6.552, 7.667, 22.313], [3.954, 7.93, 19.164], [0.303, 4.025, 18.373], [6.866, 2.614, 18.075], [7.761, 6.437, 14.498], [2.712, 2.413, 21.839], [8.276, 5.825, 19.84], [5.434, 2.417, 22.026], [8.127, 2.452, 19.753], [4.87, 3.436, 15.833], [5.801, 7.37, 18.113], [9.238, 10.368, 13.601], [7.27, 5.564, 18.103], [8.256, 2.352, 16.235], [7.415, 4.259, 15.842], [9.361, 0.516, 15.657], [9.318, 9.436, 17.962], [10.395, 7.106, 16.392], [2.242, 4.029, 16.325], [5.956, 5.137, 14.461], [4.267, 2.917, 18.339], [3.449, 2.623, 16.602], [1.216, 7.84, 13.213], [5.352, 6.018, 16.339], [0.163, 9.854, 12.127], [9.724, 5.834, 18.402], [0.185, 0.612, 18.377], [2.934, 9.147, 13.869], [1.276, 5.615, 16.023], [1.793, 6.225, 14.52], [9.484, 2.451, 17.99]]}, "structure_after_r2SCAN": {"cell_angstrom": [10.5, 10.5, 29.0], "elements": "O O O O O O O O Si O Si O O O Si O Si O O Si O Si O O Si Si Si O O O Si O O O Si O Si O O O Si O O O O O O O O Si Si Si Si O Si O O O O Si O O Si O Si O Si O O O Si Si Hf O O Hf Hf O O O O Hf O O O O O Hf O Hf O O O O Hf O O Hf O Hf O Hf O O O O O O Hf O O O O Hf Hf Hf O Hf O O Hf O O O Hf O Hf O O O Hf Hf O O Hf O Hf O O O Hf O Hf O Lu Lu O Lu O O O O O Lu O Ti Lu O O O Lu O Ti O O", "tags": "001010101101101100101000000111100101010101101000101000101111001110101011212122221212212111121121211212122211222212112122112122122122112111121211111111111111111111111", "positions_angstrom": [[5.346, 7.885, 5.473], [6.791, 5.822, 5.873], [6.874, 10.12, 10.43], [0.037, 2.566, 6.689], [5.961, 5.859, 12.228], [3.437, 4.273, 8.107], [8.684, 5.675, 11.979], [1.665, 0.792, 5.72], [3.675, 9.331, 12.484], [7.56, 1.966, 10.357], [1.586, 2.216, 6.483], [7.256, 4.906, 9.918], [1.441, 9.87, 9.847], [2.336, 8.826, 7.219], [7.86, 0.573, 9.538], [1.783, 3.576, 9.878], [7.77, 0.373, 6.321], [4.191, 5.452, 5.849], [7.172, 3.683, 12.348], [1.474, 7.513, 7.695], [5.409, 1.904, 12.072], [8.383, 5.905, 6.143], [7.542, 0.557, 7.917], [5.347, 9.317, 7.669], [9.937, 8.491, 5.932], [5.214, 8.133, 8.784], [2.143, 9.734, 5.858], [0.362, 4.063, 12.037], [5.235, 8.939, 12.218], [3.908, 8.706, 9.515], [0.265, 0.094, 10.707], [5.153, 6.782, 7.868], [8.458, 3.424, 8.008], [2.768, 2.726, 12.14], [2.932, 2.97, 8.922], [3.449, 0.263, 11.742], [5.375, 6.476, 6.271], [7.734, 8.192, 12.052], [8.534, 5.994, 7.768], [2.692, 8.295, 11.588], [9.028, 3.075, 6.51], [7.864, 1.313, 13.002], [9.859, 4.976, 9.774], [8.937, 9.77, 6.022], [0.566, 6.65, 11.613], [9.098, 7.178, 5.396], [3.725, 9.862, 5.417], [1.899, 6.135, 6.916], [9.398, 0.102, 9.808], [8.52, 4.809, 8.878], [6.484, 8.754, 11.207], [2.922, 4.879, 6.677], [5.168, 9.394, 6.04], [10.449, 7.977, 7.387], [8.095, 7.798, 13.589], [0.84, 8.941, 5.154], [6.262, 7.771, 9.939], [0.58, 1.634, 11.074], [7.468, 9.147, 14.347], [1.356, 3.019, 11.329], [6.382, 10.398, 5.607], [2.355, 1.893, 7.869], [2.402, 8.574, 10.019], [3.992, 2.185, 9.877], [7.019, 2.136, 11.9], [8.192, 1.866, 5.813], [3.93, 1.771, 11.458], [2.261, 3.598, 5.885], [1.74, 7.318, 9.258], [8.988, 4.465, 5.658], [10.163, 5.398, 11.333], [7.204, 5.12, 11.541], [3.601, 2.386, 23.221], [6.32, 0.778, 19.913], [2.312, 4.139, 23.591], [2.567, 6.075, 19.424], [0.936, 4.138, 22.122], [-0.187, 9.388, 21.825], [7.593, 5.881, 21.631], [7.588, 9.383, 21.63], [1.246, 2.21, 17.926], [3.598, 9.386, 23.222], [9.789, 4.474, 16.129], [5.066, 5.887, 21.824], [4.752, 7.636, 23.643], [6.559, 4.124, 20.068], [2.34, 9.386, 21.639], [5.313, 4.351, 17.331], [9.641, 8.166, 13.819], [8.229, 5.926, 16.283], [3.637, 0.927, 16.548], [7.558, 7.635, 23.583], [3.627, 0.49, 19.245], [8.938, 7.725, 19.737], [0.935, 7.639, 22.123], [7.256, 7.665, 16.698], [2.307, 0.636, 23.593], [2.373, 9.399, 19.502], [1.374, 6.11, 17.806], [3.603, 5.886, 23.219], [6.145, 9.535, 18.0], [6.187, 4.137, 22.116], [1.095, 9.325, 17.978], [9.998, 7.639, 23.647], [4.754, 4.136, 23.644], [2.31, 7.639, 23.595], [8.824, 0.613, 19.616], [1.509, 4.153, 19.754], [8.846, 9.386, 23.214], [2.343, 5.89, 21.638], [-0.184, 2.388, 21.825], [5.062, 9.388, 21.826], [4.271, 5.462, 18.685], [8.848, 2.387, 23.215], [5.206, 0.905, 17.868], [7.565, 9.591, 16.285], [4.749, 0.637, 23.646], [2.443, 2.188, 19.517], [7.556, 0.639, 23.579], [9.996, 0.637, 23.643], [-0.178, 7.687, 18.21], [6.455, 0.75, 16.165], [7.559, 4.139, 23.592], [6.436, 7.543, 19.919], [6.179, 0.638, 22.114], [7.59, 2.395, 21.631], [7.658, 9.378, 19.531], [-0.181, 5.889, 21.83], [10.001, 4.135, 23.645], [1.146, 0.652, 20.001], [0.933, 0.638, 22.121], [8.848, 5.885, 23.217], [9.159, 3.961, 19.785], [1.167, 7.619, 19.987], [6.182, 7.638, 22.113], [3.557, 7.911, 18.973], [-0.065, 3.976, 18.142], [6.479, 2.591, 17.839], [7.582, 6.466, 14.352], [2.341, 2.384, 21.64], [7.903, 5.782, 19.648], [5.064, 2.388, 21.826], [7.744, 2.425, 19.534], [4.447, 3.471, 15.63], [5.405, 7.344, 17.913], [9.209, 10.386, 13.628], [6.896, 5.538, 17.92], [7.875, 2.337, 15.978], [7.027, 4.262, 15.659], [9.168, 0.476, 15.734], [8.934, 9.313, 17.813], [10.04, 7.082, 16.241], [1.789, 4.023, 16.256], [5.673, 5.213, 14.265], [3.881, 2.906, 18.144], [3.05, 2.639, 16.414], [1.167, 7.887, 13.155], [5.014, 6.029, 16.14], [0.15, 9.87, 12.147], [9.361, 5.8, 18.23], [-0.249, 0.567, 18.011], [2.974, 9.094, 13.874], [0.915, 5.649, 15.885], [1.635, 6.258, 14.467], [9.082, 2.469, 17.764]]}, "run_times": ["melt and quench of 2 cells with the learned potential PET-MAD, 64 runs (165 atoms): 2,186 to 5,502 s each on 4 vCPUs (AMD EPYC, Intel Xeon).", "r²SCAN relaxation, 128 runs (165 atoms): 105 to 862 s each on 16 vCPUs (AMD EPYC, Intel Xeon).", "HSE06 single point, 4 runs (165 atoms): 472 to 562 s each on 16 vCPUs (AMD EPYC)."]}